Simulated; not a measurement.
{"formula": "Li2PaSe3", "space_group": "Immm", "property": "Bader charges", "method": {"name": "r²SCAN+rVV10, with Bader's analysis of the density", "program": "our DFT code", "known_error": "In our tests on over 100 crystals, our DFT code's and VASP's mean charges of an element differed by 0.01 e in the median, and by about 0.3 e at most, in perchlorates, where our DFT code's match a calculation with all the electrons."}, "notes": ["A Bader charge is not an oxidation state: in a salt it's usually smaller, and in an alloy it also counts how the atoms share the space.", "Our own script averages the atoms' charges, and gives any maximum of the density on a bond between two like atoms of a non-metal or metalloid to those atoms.", "The values leave out spin–orbit coupling.", "The remaining notes are on the crystal's structure and ground state.", "Few compounds of Pa have been made, so a missing competing phase is likelier than usual.", "A partly filled 5f shell has several states in r²SCAN, and a calculation can end in one that is up to 0.1 eV per atom above the lowest, with another gap and another ranking of the magnetic orders.", "r²SCAN puts the filled 5f levels of protactinium too high and the empty ones too low, so the real gap may be much wider than r²SCAN's.", "With spin–orbit coupling a gap in r²SCAN+rVV10 is usually too narrow, so it needn't be nearer the real one than the gap without.", "r²SCAN+rVV10 can choose the wrong magnetic order, or give one to a crystal that really has none."], "caution": "The crystal's structure or ground state is in some doubt; see the notes after the results.", "values": {"mean_charges_e": {"Li": 0.91, "Pa": 2.1, "Se": -1.3}, "mean_basin_volumes_Å3": {"Li": 4.0, "Pa": 21.0, "Se": 36.1}}, "structure": {"cell": {"a": 4.101, "b": 5.675, "c": 11.802}, "sites": [["Li", "4i", 0, 0, 0.3388], ["Pa", "2a", 0, 0, 0], ["Se", "2d", 0.5, 0, 0.5], ["Se", "4j", 0.5, 0, 0.1678]], "relaxed_in": "r²SCAN+rVV10", "starting_structure": "a calculated one, made by putting other elements into a structure from the Materials Project or the Crystallography Open Database and relaxing it with the learned potential PET-OMat"}, "ground_state": {"method": "r²SCAN+rVV10", "program": "our DFT code", "energy_above_hull_meV_per_atom": 0, "magnetic_order": "antiferromagnetic"}, "notes_on_the_results": {"notes": ["The remaining notes are on the crystal's structure and ground state.", "The crystal's relaxation began in space group C2/m with 6 atoms in the primitive cell, and ended within 0.03 Å of the higher symmetry of space group Immm.", "The ground state's moments on protactinium are the spins alone, without the orbital moments that spin–orbit coupling brings. The real moments on protactinium, and their order, may be quite different, or they may vanish."]}, "run_times": {"this_property": ["Our DFT code, r²SCAN+rVV10 single point with Bader charges (12 atoms, 180 k-points, spin-polarised): 70 s on 16 vCPUs (AMD EPYC)."]}}